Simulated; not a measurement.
{"formula": "LaInO3", "space_group": "Pnma", "property": "the band gap in LAK, TASK, mTASK or HLE17, semilocal stand-ins for a hybrid", "method": {"name": "a meta-GGA made for gaps, starting from the crystal as relaxed in r²SCAN", "program": "VASP 6.6.1", "settings": {"functional": "LAK"}, "run_in": "LAK", "in_general": "Each meta-GGA is self-consistent on the ground state's structure and magnetic order, without spin–orbit coupling. Against measured gaps, our mean signed errors for s–p semiconductors and for insulators over 4.5 eV were: TASK +0.1 and −0.5 eV, mTASK +0.4 and +0.5, LAK −0.2 and −2.4, HLE17 −0.3 and −1.7, and r²SCAN −0.6 and −2.5. All were low for oxides with empty d shells, and TASK averaged −0.7 in oxides and fluorides. VASP gives the levels, and our own scripts find the band edges. Any check in GPAW calls Libxc through a wrapper of our own for LAK and HLE17, and makes some of its PAW files afresh."}, "values": {"band_gap_in_LAK_in_eV": 3.85, "excess_of_the_least_direct_gap_over_the_band_gap_in_LAK_in_eV": 0}, "structure": {"cell": {"a": 5.95, "b": 8.251, "c": 5.735}, "sites": [["La", "4c", 0.0533, 0.25, 0.4845], ["In", "4a", 0, 0, 0], ["O", "4c", 0.4552, 0.25, 0.6129], ["O", "8d", 0.1983, 0.5597, 0.696]], "relaxed_in": "r²SCAN", "starting_structure": "a measured one from the Crystallography Open Database"}, "notes_on_the_results": {"notes": ["Band gap in LAK, by VASP, on the structure that r²SCAN gave: 3.85 eV, direct, at Γ.", "Band gap in r²SCAN itself, by our DFT code in the ground state: 3.50 eV, direct, at Γ."]}, "run_times": {"this_calculation": ["VASP, LAK ground state and band-edge search (20 atoms, 36 k-points): 39 min on 16 vCPUs (AMD EPYC)."]}}